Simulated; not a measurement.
{"formula": "RbNa2BO3", "space_group": "Pmmn", "property": "point defect", "of": {"defect": "O vacancy", "site": ["O", "4f", 0.5398, 0.25, 0.655]}, "method": {"name": "r²SCAN supercell at one k-point, searched from several starting structures in PBEsol, corrected for its size, and set against HSE06's band edges", "program": "VASP 6.6.1, with our DFT code for the band edges and the permittivity, and pydefect 0.10.1 for the correction", "known_error": "Seven anion vacancies' levels were 0.6 eV from measured ones on average; formation energies were 0.5 eV off for Schottky and Frenkel pairs, nearly all in halides, and a like calculation of neutral oxygen vacancies was 0.8 eV off."}, "notes": ["The remaining notes are on the crystal's structure and ground state.", "The gap in r²SCAN is typically 20 to 30% too narrow, by our tests."], "caution": "Some of these results are doubtful; see the notes after them.", "values": {"host_band_gap_eV": 4.85, "stable_charges": [2, 1, 0], "further_charges_may_be_stable": true, "transition_levels": [{"charges": "+2/+1", "above_valence_band_eV": 1.74, "below_conduction_band_eV": 3.11}, {"charges": "+1/0", "above_valence_band_eV": 2.73, "below_conduction_band_eV": 2.12}], "formation_energy_with_fermi_level_at_valence_band_top_eV": {"+2": -2.98, "+1": -1.23, "0": 1.5}, "formation_energy_with_fermi_level_in_mid_gap_eV": 1.19, "growth_for_these_energies": {"favours_the_defect": "most", "chemical_potentials_from_elements_at_0_K_eV": {"O": -4.94}, "in_equilibrium_with": ["elemental Rb", "solid Na₃BO₃ from the Materials Project", "solid NaB₃ (structure by analogy)"]}, "opposite_growth": {"chemical_potentials_from_elements_at_0_K_eV": {"O": -1.1}, "in_equilibrium_with": ["O₂ gas at 1000 K and 1 bar"], "adds_to_formation_energy_eV": 3.84}, "unpaired_electrons": {"+2": 0, "+1": 1, "0": 0}, "capture_of_a_carrier": {"charge_before": 0, "captures": "hole", "zero_phonon_line_eV": 2.73, "relaxation_energy_eV": 1.29, "mean_phonon_energy_meV": 82, "huang_rhys_factor": 15.7, "classical_barrier_to_nonradiative_capture_eV": 0.4, "emission_peak_if_radiative_eV": 1.44, "emission_width_at_300_K_eV": 0.8}}, "structure": {"origin_choice": 2, "cell": {"a": 5.668, "b": 6.084, "c": 5.526}, "sites": [["Rb", "2a", 0.25, 0.25, 0.1104], ["Na", "4e", 0.25, 0.5187, 0.6343], ["B", "2b", 0.25, 0.75, 0.2133], ["O", "2b", 0.25, 0.75, 0.9639], ["O", "4f", 0.5398, 0.25, 0.655]], "relaxed_in": "r²SCAN", "starting_structure": "a measured one from the Crystallography Open Database"}, "ground_state": {"method": "r²SCAN", "program": "our DFT code", "energy_above_hull_meV_per_atom": 0, "magnetic_order": "none"}, "notes_on_the_results": {"notes": ["Charges from +2 to 0 were calculated, in a supercell of 56 atoms whose images lie 10.0 Å apart. There, at one mean-value k-point, away from Γ, VASP relaxed six defect structures with PBEsol, and then, with r²SCAN, the best at each charge that the defect held. A relaxation stops, often at its first step in the second functional, once it is predicted to gain under 4 meV more in the first or 8 meV in the second, and that gain is counted. One that runs out of steps may have up to 50 meV left. The size correction (after Kumagai and Oba) uses a static permittivity of 6.0 to 7.1 by axis. Of two sites it is on the one that is lowest at a charge of +2, by 0.31 eV in PBEsol. Its other charges were started only there, and on another site its levels may differ.", "Aligned by the mean electrostatic potential, HSE06's valence-band top lies 0.83 eV below r²SCAN's, and its conduction-band bottom 0.16 eV above r²SCAN's, whose gap is 3.86 eV with the supercell's settings. Unless it is said below, a deep level stays put while those edges move, so its depth changes by that edge's shift.", "At a charge of +2, its nearest B (at first 1.40 Å away) moves about 0.5 Å outwards. At a charge of +1, with one unpaired electron and 74% of the atoms' spin on one B and two O, its nearest B (at first 1.40 Å away) moves about 0.15 Å outwards. At a charge of 0, its nearest B (at first 1.40 Å away) moves about 0.05 Å inwards.", "At a charge of 0 the defect can capture a hole from the valence-band top, which frees 2.73 eV. The atoms then move, by 2.2 amu^½ Å in mass-weighted distance, and give 1.29 eV to phonons, so the emission peaks at 1.44 eV. Of that relaxation, 0.53 eV is the correction for the cell's size, mostly for the ions' polarisation beyond it. The motion and its forces are only those within the cell. By the forces that set off that motion, the phonons' mean energy is 82 meV, and so the Huang–Rhys factor is 16. That makes the band 0.77 eV wide at half its height in the cold, and 0.80 eV at 300 K. The two states' parabolas cross 0.40 eV up, which is the classical barrier to capture without light. Any error in HSE06's gap passes into these energies. Stiff modes rule the phonons' mean energy, so the Huang–Rhys factor is a lower bound. The hole is taken from its band's edge, though by this method it first traps itself in this crystal, by 0.66 eV, which would lower the zero-phonon line by as much. In our tests in GaN, this method's emission peaks were 0.15 to 0.9 eV too low.", "No run was made at a negative charge, since the search stops where PBEsol shows no level of the defect's own for more electrons, so such a state isn't ruled out.", "O₂ is taken as no richer than at 1000 K and 1 bar, and all else is at 0 K. With the Fermi level less than 1.49 eV above the valence-band top its energy is below zero, so it would form until it had pushed the Fermi level back.", "HSE06 often makes so wide a gap too narrow, by a few tenths of an eV or, in the widest, by over 2 eV, so levels may lie further from one edge or both than is given, and one just inside the true gap may be missed. The edges' error also passes into the formation energies of charged states, and of those with a shallow or localised carrier."]}, "run_times": {"this_property": ["Our DFT code, r²SCAN single point (14 atoms, 54 k-points): 8 s on 4 vCPUs (AMD EPYC).", "Our DFT code, HSE06 single point (14 atoms, 36 k-points): 22 s on 16 vCPUs (AMD EPYC).", "Our DFT code, r²SCAN single point with band energies (14 atoms, 108 k-points, bands at 4 k-points): 9 s on 4 vCPUs (AMD EPYC).", "Our DFT code, r²SCAN DFPT Γ-point phonons, permittivity and Born charges with their ground state (14 atoms, 54 k-points, further k-points of its own for the field's response): 25 s on 16 vCPUs (AMD EPYC).", "pydefect, finite-size charge corrections, 9 runs: 2 to 4 s each on 4 vCPUs, summing to 21 s.", "Its runs, timed or not, include those on the perfect crystal, and any on an element, but not those behind its hull of competing phases."]}}